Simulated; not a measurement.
{"material": "amorphous SiO₂/largely crystalline HfO₂ with an oxide layer of Bi, at 10.9×10¹⁴ cations/cm²", "family": "thinner and thicker dipole layers between amorphous silica and largely crystalline hafnia", "design": {"dopant": "Bi", "codopant": null, "share": 50, "cations": 12}, "added_cations_1e14_per_cm2": {"Bi": 10.88}, "method": "Learned potentials made this structure. NEP89 quenched the two films, and PET-MAD relaxed them, and then, with every mass set to 25 u, melted the middle of the stack at 5000 K, held it at 3200 K for 4.5 ps, cooled it to 1400 K in 9 ps and then to 100 K, and relaxed it. r²SCAN at 500 eV (PAW, Γ point, dipole correction) then relaxed it for up to 12 steps, towards 0.12 eV/Å. Atoms tagged 0 stayed where the potentials put them, and those tagged 2 moved as one body. The undoped stacks' and crystalline oxides' values were calculated beforehand in the DFT code, with the same PAW files. A threshold shift is the vacuum step of a blank, which is the same stack with a layer of HfO₂, less this stack's. The blank's layer has as many cations as this one. What HSE06 adds to the blank is taken from a blank with eight. No cell was tested for whether bonds still join the silica to the hafnia.", "check_against_measurements": "At this dose the method failed its check. With La, Al and Y, mean shifts from the blank were 0.37 V off, where predicting no shift gives 0.29, though the three came out in the measured order. From the stack with no layer, which wasn't the check's zero, they were 0.20 V off. The measured values were interpolated or scaled from other doses, and the other elements and quantities are unchecked at this one. No measured shift was compared for Bi.", "limits": "There is no silicon channel, gate metal or fixed charge, and the layer was put at the interface by hand. The potentials have no explicit long-range electrostatics. PET-MAD's energies favour large dipoles more than r²SCAN's do, so it probably exaggerates differences between layers. The slab's free faces can set its gap. The melt's height is fixed by an assumed volume for each oxide, which the added thickness mostly repeats.", "note": "This is one small glass. Its step scatters from glass to glass by 0.6 to 1.2 V, depending on the layer, so only the mean of many is a prediction. A state's shares are as the DFT code divides it among the atoms, and another division would give other shares.", "zero_of_the_shifts": "The blank only adds HfO₂ to HfO₂, which should shift nothing, yet its vacuum step lies 0.41 ± 0.05 V from that of the stack with no layer, for an unknown cause. So the zero of these shifts is unsure by about that much, and those from the blank were mostly more negative than the measured ones.", "threshold_shift_of_all_cells_V": {"mean": -0.987, "standard_error": 0.062, "cells": 127, "mean_from_the_stack_with_no_layer": -0.577}, "r2SCAN": {"vacuum_step_hafnia_less_silica_eV": -0.96, "slab_gap_eV": 3.278, "highest_filled_state_shares": {"O": 0.94, "Si": 0.03, "Hf": 0.0, "Bi": 0.03}, "lowest_empty_state_shares": {"O": 0.45, "Si": 0.0, "Hf": 0.06, "Bi": 0.49}, "threshold_shift_V": 0.399, "largest_force_left_eV_per_angstrom": 0.108, "dopants": {"Bi": {"effective_coordination_number": 3.75, "oxygen_bond_angstrom": 2.202, "share_of_its_oxygens_on_Si": 0.41, "share_of_its_oxygens_on_Hf": 0.47}}, "Si_O_Si_bridges": 42, "oxygens_on_one_Si": 13, "O_O_bonds": 0}, "structure_from_the_learned_potentials": {"cell_angstrom": [10.5, 10.5, 32.0], "elements": "O O Si Si Si O O O Si O O Si O O Si O Si O Si Si O O O O O Si O Si O O O O Si O Si Si O O Si O O O O Si O O O O O O Si O O Si O O O O O O Si O Si O Si Si O O O Si Si O O O O O O O Hf O O Hf O Hf O Hf Hf O Hf O Hf Hf O O Hf O O O Hf O O O O O O Hf O O Hf O O Hf O O Hf O Hf O Hf O Hf Hf Hf O Hf O Hf O O O Hf O O O O O O O O O Hf O O Hf Bi Bi Bi O O O Bi O O O Bi O Bi Bi O Bi Bi O O O O O O O O Bi Bi Bi O O", "tags": "111000111001100110111010000111100000001000100111101011110011111010111000221111211121221112211211222122211221112111112111122122111212121122111112111111111111111111111111111111", "positions_angstrom": [[5.847, 8.853, 10.759], [10.291, 1.341, 9.618], [0.914, 6.878, 11.301], [5.177, 0.056, 7.191], [10.236, 8.836, 7.576], [8.065, 0.122, 8.89], [0.548, 6.571, 14.728], [1.529, 10.44, 10.698], [6.234, 2.448, 11.612], [1.141, 4.42, 7.97], [4.697, 5.555, 6.01], [1.69, 5.734, 13.975], [7.753, 2.651, 12.178], [2.021, 5.082, 5.605], [1.091, 3.98, 6.404], [1.531, 5.81, 12.359], [4.474, 5.873, 13.527], [6.965, 6.523, 7.153], [9.411, 10.483, 9.788], [4.866, 4.798, 9.824], [1.231, 6.397, 9.786], [5.476, 10.496, 8.754], [8.07, 6.902, 9.533], [4.266, 1.364, 6.791], [8.49, 2.088, 7.161], [3.159, 6.142, 6.136], [2.283, 10.496, 5.82], [5.336, 10.344, 10.333], [1.196, 8.38, 11.736], [1.884, 2.559, 10.691], [5.29, 6.265, 10.374], [9.384, 10.019, 6.78], [2.674, 8.983, 6.334], [4.204, 9.258, 6.911], [2.622, 1.268, 6.804], [8.585, 3.684, 6.817], [8.774, 4.814, 7.997], [2.877, 6.382, 7.723], [1.438, 1.292, 9.813], [6.706, 0.15, 6.584], [2.934, 7.616, 5.452], [1.292, 8.655, 7.165], [9.022, 10.205, 11.343], [8.154, 0.487, 7.312], [1.854, 2.555, 6.225], [7.769, 7.938, 12.039], [3.256, 4.704, 9.637], [2.257, 0.84, 17.039], [5.47, 3.512, 10.656], [9.471, 7.399, 7.384], [6.886, 5.158, 15.437], [7.084, 4.106, 6.226], [7.632, 5.335, 11.678], [8.385, 9.33, 12.551], [6.293, 1.009, 10.912], [6.995, 6.654, 16.027], [10.009, 3.853, 5.971], [5.543, 4.683, 8.374], [3.412, 8.055, 10.94], [9.832, 6.548, 11.467], [8.267, 6.697, 11.111], [5.088, 7.213, 12.804], [2.606, 9.432, 11.457], [2.164, 1.002, 8.363], [4.928, 7.594, 11.203], [2.068, 5.464, 8.786], [3.158, 6.338, 14.408], [3.881, 0.026, 10.964], [2.676, 9.883, 13.067], [8.352, 6.4, 8.016], [6.032, 5.204, 6.9], [10.206, 9.215, 9.157], [9.318, 3.275, 24.904], [1.812, 10.135, 24.285], [9.963, 1.701, 23.014], [10.109, 5.076, 22.925], [6.36, 6.527, 18.601], [2.104, 6.985, 20.658], [3.255, 8.536, 24.733], [4.665, 6.795, 21.176], [7.574, 6.846, 21.271], [10.196, 8.16, 15.588], [9.897, 8.619, 26.548], [5.742, 3.633, 23.433], [1.843, 1.54, 26.21], [3.024, 1.499, 24.547], [7.746, 7.715, 17.756], [4.968, 5.624, 23.644], [5.815, 10.296, 18.798], [4.072, 3.317, 24.699], [8.63, 1.356, 24.699], [0.538, 0.029, 22.569], [2.736, 8.137, 22.853], [6.754, 4.692, 25.444], [5.866, 10.404, 23.615], [0.938, 9.732, 15.14], [9.709, 6.969, 24.662], [7.156, 7.682, 26.475], [5.88, 6.556, 25.523], [9.338, 8.161, 19.072], [9.823, 10.11, 24.408], [1.448, 3.491, 24.41], [1.924, 8.587, 26.363], [6.856, 1.875, 23.789], [6.676, 3.972, 16.545], [0.569, 6.862, 26.123], [1.666, 6.751, 24.425], [2.303, 10.354, 21.109], [6.065, 7.423, 22.487], [2.274, 5.086, 22.607], [1.835, 4.966, 26.433], [3.498, 1.746, 21.221], [9.964, 3.413, 20.864], [4.496, 1.018, 19.718], [8.771, 8.555, 21.043], [7.532, 9.102, 22.716], [8.663, 5.179, 24.664], [10.034, 6.467, 20.817], [0.81, 3.39, 22.376], [8.117, 4.616, 14.526], [0.96, 6.798, 22.392], [2.966, 5.112, 24.724], [0.455, 3.324, 26.104], [4.801, 3.662, 21.556], [8.325, 8.478, 25.07], [9.839, 1.359, 26.392], [3.447, 8.612, 21.004], [7.54, 4.424, 22.83], [2.266, 3.303, 20.781], [7.322, 10.272, 25.068], [3.508, 5.148, 20.891], [9.859, 5.15, 26.444], [10.446, 8.544, 22.339], [5.34, 8.327, 24.286], [7.37, 6.834, 24.058], [5.109, 9.302, 21.942], [3.885, 6.702, 25.785], [4.251, 10.46, 24.971], [2.36, 1.556, 14.526], [6.049, 8.956, 17.252], [8.629, 5.004, 21.234], [9.809, 10.449, 20.877], [4.565, 1.402, 22.89], [0.631, 10.209, 25.998], [6.087, 3.548, 18.539], [1.21, 10.337, 18.532], [0.982, 2.586, 15.856], [1.985, 1.676, 22.757], [0.948, 8.425, 17.31], [8.346, 8.968, 16.08], [3.05, 2.911, 12.548], [5.397, 2.299, 13.038], [1.653, 4.112, 14.233], [7.788, 4.095, 19.629], [6.403, 8.914, 15.069], [4.005, 4.806, 12.438], [3.06, 10.204, 15.294], [6.94, 1.731, 14.481], [7.32, 10.247, 13.392], [8.892, 1.695, 19.826], [0.352, 6.726, 18.599], [5.56, 0.422, 15.375], [10.248, 1.348, 18.263], [10.029, 1.824, 14.597], [7.265, 9.392, 19.722], [4.13, 8.77, 19.07], [9.555, 8.981, 13.628], [6.816, 1.496, 18.334], [3.686, 5.305, 18.931], [4.489, 6.969, 17.857], [9.058, 4.224, 12.715], [0.5, 0.233, 13.297], [5.52, 5.201, 14.543], [9.413, 6.714, 16.99]]}, "structure_after_r2SCAN": {"cell_angstrom": [10.5, 10.5, 32.0], "elements": "O O Si Si Si O O O Si O O Si O O Si O Si O Si Si O O O O O Si O Si O O O O Si O Si Si O O Si O O O O Si O O O O O O Si O O Si O O O O O O Si O Si O Si Si O O O Si Si O O O O O O O Hf O O Hf O Hf O Hf Hf O Hf O Hf Hf O O Hf O O O Hf O O O O O O Hf O O Hf O O Hf O O Hf O Hf O Hf O Hf Hf Hf O Hf O Hf O O O Hf O O O O O O O O O Hf O O Hf Bi Bi Bi O O O Bi O O O Bi O Bi Bi O Bi Bi O O O O O O O O Bi Bi Bi O O", "tags": "111000111001100110111010000111100000001000100111101011110011111010111000221111211121221112211211222122211221112111112111122122111212121122111112111111111111111111111111111111", "positions_angstrom": [[5.856, 8.797, 10.727], [10.277, 1.304, 9.681], [0.924, 6.889, 11.315], [5.177, 0.056, 7.191], [10.236, 8.836, 7.576], [8.065, 0.122, 8.89], [0.718, 6.596, 14.841], [1.591, 10.449, 10.701], [6.233, 2.386, 11.599], [1.141, 4.42, 7.97], [4.697, 5.555, 6.01], [1.753, 5.703, 14.001], [7.744, 2.559, 12.186], [2.021, 5.082, 5.605], [1.091, 3.98, 6.404], [1.582, 5.896, 12.405], [4.513, 5.708, 13.418], [6.965, 6.523, 7.153], [9.385, 10.449, 9.809], [4.856, 4.749, 9.821], [1.248, 6.392, 9.803], [5.476, 10.496, 8.754], [8.092, 6.874, 9.54], [4.266, 1.364, 6.791], [8.49, 2.088, 7.161], [3.159, 6.142, 6.136], [2.283, 10.496, 5.82], [5.363, 10.302, 10.332], [1.187, 8.408, 11.711], [1.862, 2.573, 10.668], [5.29, 6.216, 10.361], [9.384, 10.019, 6.78], [2.674, 8.983, 6.334], [4.204, 9.258, 6.911], [2.622, 1.268, 6.804], [8.585, 3.684, 6.817], [8.774, 4.814, 7.997], [2.877, 6.382, 7.723], [1.432, 1.284, 9.812], [6.706, 0.15, 6.584], [2.934, 7.616, 5.452], [1.292, 8.655, 7.165], [8.968, 10.092, 11.348], [8.154, 0.487, 7.312], [1.854, 2.555, 6.225], [7.724, 7.794, 12.046], [3.25, 4.669, 9.605], [1.935, 0.91, 17.001], [5.475, 3.447, 10.629], [9.471, 7.399, 7.384], [6.891, 4.892, 15.264], [7.084, 4.106, 6.226], [7.706, 5.195, 11.617], [8.321, 9.196, 12.551], [6.337, 0.951, 10.898], [6.858, 6.354, 15.919], [10.009, 3.853, 5.971], [5.543, 4.683, 8.374], [3.418, 8.032, 10.963], [9.856, 6.521, 11.492], [8.294, 6.594, 11.107], [5.086, 7.104, 12.774], [2.642, 9.422, 11.478], [2.164, 1.002, 8.363], [4.934, 7.544, 11.188], [2.068, 5.464, 8.786], [3.288, 6.128, 14.438], [3.933, -0.004, 11.018], [2.665, 9.858, 13.097], [8.352, 6.4, 8.016], [6.032, 5.204, 6.9], [10.206, 9.215, 9.157], [9.056, 2.909, 24.902], [1.55, 9.77, 24.283], [9.744, 1.324, 23.041], [9.826, 4.738, 22.924], [6.172, 6.178, 18.486], [1.903, 6.66, 20.643], [2.992, 8.17, 24.731], [4.442, 6.398, 21.178], [7.409, 6.575, 21.294], [10.124, 8.096, 15.594], [9.634, 8.254, 26.546], [5.49, 3.273, 23.436], [1.58, 1.175, 26.208], [2.761, 1.133, 24.545], [7.586, 7.332, 17.582], [4.716, 5.27, 23.651], [5.581, 10.07, 18.836], [3.809, 2.952, 24.697], [8.367, 0.991, 24.697], [0.314, -0.342, 22.559], [2.482, 7.762, 22.852], [6.491, 4.326, 25.442], [5.602, 10.038, 23.631], [0.862, 9.66, 15.124], [9.446, 6.604, 24.66], [6.893, 7.316, 26.473], [5.618, 6.19, 25.521], [8.904, 7.756, 19.152], [9.561, 9.745, 24.406], [1.185, 3.126, 24.408], [1.661, 8.221, 26.361], [6.599, 1.527, 23.792], [6.616, 3.648, 16.312], [0.307, 6.496, 26.121], [1.404, 6.385, 24.423], [2.062, 9.968, 21.177], [5.815, 7.024, 22.501], [2.01, 4.736, 22.584], [1.573, 4.601, 26.431], [3.257, 1.458, 21.233], [9.632, 2.997, 20.92], [4.146, 0.699, 19.675], [8.399, 8.422, 21.075], [7.27, 8.769, 22.789], [8.4, 4.813, 24.662], [9.975, 5.859, 20.69], [0.529, 3.038, 22.371], [8.255, 4.489, 14.491], [0.698, 6.434, 22.37], [2.704, 4.746, 24.722], [0.192, 2.958, 26.102], [4.496, 3.306, 21.561], [8.063, 8.113, 25.068], [9.576, 0.993, 26.389], [3.214, 8.28, 21.02], [7.25, 4.089, 22.772], [1.972, 2.964, 20.742], [7.06, 9.906, 25.065], [3.227, 4.815, 20.853], [9.597, 4.784, 26.442], [10.157, 8.167, 22.25], [5.077, 7.961, 24.284], [7.109, 6.469, 24.066], [4.878, 8.908, 21.959], [3.622, 6.337, 25.783], [3.988, 10.094, 24.969], [2.264, 1.559, 14.528], [5.983, 8.72, 17.327], [8.387, 4.678, 21.186], [9.618, 10.174, 20.854], [4.317, 1.036, 22.888], [0.368, 9.843, 25.995], [5.9, 3.354, 18.343], [0.965, 10.391, 18.557], [0.8, 2.59, 15.749], [1.745, 1.35, 22.741], [0.565, 8.521, 17.452], [8.194, 8.721, 16.016], [3.029, 2.806, 12.512], [5.377, 2.202, 13.008], [1.589, 4.079, 14.17], [7.547, 3.795, 19.553], [6.246, 8.822, 15.058], [3.923, 4.722, 12.308], [2.922, 10.253, 15.361], [6.903, 1.622, 14.481], [7.225, 10.062, 13.395], [8.505, 1.379, 19.886], [0.165, 6.608, 18.653], [5.528, 0.323, 15.402], [9.807, 1.139, 18.266], [9.942, 1.781, 14.416], [7.005, 9.527, 20.017], [3.978, 8.449, 19.1], [9.511, 8.866, 13.614], [6.497, 1.275, 18.281], [3.487, 5.014, 18.891], [4.274, 6.701, 17.852], [9.131, 4.053, 12.645], [0.455, 0.091, 13.223], [5.637, 4.903, 14.234], [9.357, 6.527, 16.902]]}, "run_times": ["melt and quench of 2 cells with the learned potential PET-MAD, 64 runs (174 atoms): 2,103 to 5,799 s each on 4 vCPUs (AMD EPYC, Intel Xeon).", "r²SCAN relaxation, 127 runs (174 atoms): 125 to 728 s each on 16 vCPUs (AMD EPYC, Intel Xeon).", "HSE06 single point, 4 runs (174 atoms): 515 to 901 s each on 16 vCPUs (AMD EPYC)."]}